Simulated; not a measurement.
{"formula": "RbTl2NpF8", "space_group": "I-4m2", "property": "effective masses", "method": {"name": "r²SCAN without spin–orbit coupling or phonons, as the bare bands' conductivity masses, averaged over each edge's carriers at 300 K", "program": "The DFT code and BoltzTraP2 26.3.1"}, "notes": ["A carrier's mass is the harmonic mean over directions.", "The distance to the next band is the least at one k-point, among the states within 0.1 eV of the edge.", "The masses are averaged over magnetic domains.", "A density-of-states mass is that of one band with both spins which would hold as many carriers.", "The moments are held in their order, which a real crystal may have lost at 300 K. Another order, even of nearly the same energy, can halve or double a heavy mass.", "Values are capped at 50 mₑ. A heavier mass is only rough, and the interpolation's noise can make it far too light.", "In reality an actinide's 5f bands are much changed by spin–orbit coupling and by correlation, which are left out, so the figures for any edge that is made of them are only a rough guide.", "Coordinates of k are in the reciprocal axes of the conventional cell.", "The remaining notes are on the crystal's structure and ground state.", "A partly filled 5f shell has several states in r²SCAN, and a calculation can end in one that is up to 0.1 eV per atom above the lowest, with another gap and another ranking of the magnetic orders.", "The ground state's moments on neptunium are the spins alone, without the orbital moments that spin–orbit coupling brings. The real moments on neptunium, and their order, may be quite different, or they may vanish.", "r²SCAN puts the filled 5f levels of neptunium too high and the empty ones too low, so the real gap may be much wider than r²SCAN's, as it was by 1.5 to 2 eV in our tests of three dioxides.", "r²SCAN can choose the wrong magnetic order, or give one to a crystal that really has none."], "caution": "Some of these results are doubtful; see the notes after them.", "values": {"electron_mass_mₑ": 17, "electron_masses_by_direction_mₑ": {"in the ab plane": 11, "along c": "over 50"}, "electron_density_of_states_mass_mₑ": 9.6, "effective_density_of_conduction_states_at_300_K_per_cm3": 7.4e+20, "conduction_bottom_at": "zone-boundary point k = (0, 0, 1)", "distance_to_the_next_conduction_band_of_its_spin_eV": 0.33, "distance_to_the_conduction_bottom_of_the_other_spin_eV": 1.39, "hole_mass_mₑ": 5.2, "hole_masses_by_direction_mₑ": {"in the ab plane": 4.5, "along c": 7.5}, "hole_density_of_states_mass_mₑ": 4.5, "effective_density_of_valence_states_at_300_K_per_cm3": 2.4e+20, "valence_top_at": "near k = (0.39, 0, 0)", "distance_to_the_next_valence_band_of_its_spin_eV": 0.14, "distance_to_the_valence_top_of_the_other_spin_eV": 0.66}, "structure": {"cell": {"a": 6.112, "c": 12.174}, "sites": [["Rb", "2a", 0, 0, 0], ["Tl", "2b", 0, 0, 0.5], ["Tl", "2c", 0, 0.5, 0.25], ["Np", "2d", 0, 0.5, 0.75], ["F", "16j", 0.2066, 0.2926, 0.6455]], "relaxed_in": "r²SCAN", "starting_structure": "a calculated one from the Alexandria database"}, "ground_state": {"method": "r²SCAN", "program": "dft", "energy_above_hull_meV_per_atom": 40, "magnetic_order": "ferromagnetic", "kind_of_order_is_decided_in_this_method": false}, "notes_on_the_results": {"notes": ["Electrons, whose edge lies at the zone-boundary point k = (0, 0, 1): 11.4 mₑ in the ab plane and 390 along c, with a harmonic mean of 16.9. Their density-of-states mass, that of one band with both spins which would hold as many carriers as all their valleys do, is 9.58 mₑ. At the edge's own wavevector, the next band of its spin lies 0.43 eV higher. Among the states within 0.1 eV of the edge, that vertical distance falls to about 0.33 eV. The other spin's edge lies about 1.39 eV higher.", "HSE06 puts the valence top near k = (0.5, 0, 0), so the holes' masses may differ from these.", "The gap of these bands, 0.64 eV, is well under HSE06's, 2.26, so their edges may be other states than the real ones, or have other shapes.", "The remaining notes are on the crystal's structure and ground state.", "The magnetic order is undecided, since the lowest states are too close to rank with confidence.", "A distortion to a lower symmetry strains the crystal by up to 0.2%, which is averaged out in the structure that is given."], "on_the_method": {"known_error": "We have no test on magnets or on bands as narrow as its electrons' and holes', whose masses depend strongly on the functional, and whose real carriers often hop as small polarons."}}, "run_times": {"this_property": ["r²SCAN single point with band energies, 5 runs (12 atoms, 200 k-points, spin-polarised): from 55 s (bands at 48 k-points) to 2.8 min (bands at 320 k-points) on 16 vCPUs (Intel Xeon), summing to 8.0 min.", "BoltzTraP2, band interpolation and Boltzmann transport (12 atoms, 5 bands, 254 irreducible k-points): 5 s on 4 vCPUs (AMD EPYC).", "Together these used 2.1 vCPU-hours."]}}